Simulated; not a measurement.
{"formula": "SrPd2Bi", "space_group": "R-3m", "property": "Bader charges", "method": {"name": "r²SCAN+rVV10, with Bader's analysis of the density", "program": "our DFT code", "known_error": "In our tests on over 100 crystals, our DFT code's and VASP's mean charges of an element differed by 0.01 e in the median, and by about 0.3 e at most, in perchlorates, where our DFT code's match a calculation with all the electrons."}, "notes": ["A Bader charge is not an oxidation state: in a salt it's usually smaller, and in an alloy it also counts how the atoms share the space.", "Our own script averages the atoms' charges, and gives any maximum of the density on a bond between two like atoms of a non-metal or metalloid to those atoms.", "Electrons between the atoms, as in an electride, count as an atom's unless the density has a maximum there.", "The values leave out spin–orbit coupling."], "caution": "The crystal's structure or ground state is in some doubt; see the notes after the results.", "values": {"mean_charges_e": {"Sr": 1.42, "Pd": -0.63, "Bi": -0.16}, "mean_basin_volumes_Å3": {"Sr": 19.9, "Pd": 23.9, "Bi": 30.1}}, "structure": {"cell": {"a": 4.718, "c": 15.21}, "sites": [["Sr", "3a", 0, 0, 0], ["Pd", "6c", 0, 0, 0.2008], ["Bi", "3b", 0, 0, 0.5]], "relaxed_in": "r²SCAN+rVV10", "starting_structure": "a calculated one from the Alexandria database"}, "ground_state": {"method": "r²SCAN+rVV10", "program": "our DFT code", "energy_above_hull_meV_per_atom": 73, "magnetic_order": "none"}, "notes_on_the_results": {"notes": ["The remaining notes are on the crystal's structure and ground state.", "The crystal lies 73 meV per atom above another structure of this formula, one built by analogy with a form of SrPd₂Ge, in space group Pna2_1."]}, "run_times": {"this_property": ["Our DFT code, r²SCAN+rVV10 single point with Bader charges (4 atoms, 2,646 k-points): 22 s on 4 vCPUs (AMD EPYC)."]}}